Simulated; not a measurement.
{"material": "amorphous SiO₂/largely crystalline HfO₂ with an oxide layer of 50% Dy and 50% Nd", "family": "dipole layers between amorphous silica and largely crystalline hafnia", "design": {"dopant": "Dy", "codopant": "Nd", "share": 50}, "added_cations_1e14_per_cm2": {"Dy": 3.63, "Nd": 3.63}, "method": "Learned potentials made this structure. NEP89 quenched the two films, and PET-MAD relaxed them, and then, with every mass set to 25 u, melted the middle of the stack at 5000 K, held it at 3200 K for 4.5 ps, cooled it to 1400 K in 9 ps and then to 100 K, and relaxed it. r²SCAN in our DFT code at 500 eV (PAW, Γ point, dipole correction) then relaxed it for up to 12 steps, towards 0.12 eV/Å. Atoms tagged 0 stayed where the potentials put them, and those tagged 2 moved as one body. The undoped stacks' and crystalline oxides' values were calculated beforehand in our DFT code, with the same PAW files. A threshold shift is the vacuum step of a blank, which is the same stack with a layer of HfO₂, less this stack's. The learned potential is poor for open 4f shells, so it melted Y in place of Dy, and only the DFT relaxation tells the two apart. There Dy is trivalent, with its 4f electrons held in the core, so their levels are left out of the gap. The learned potential is poor for open 4f shells, so it melted La in place of Nd, and only the DFT relaxation tells the two apart. There Nd is trivalent, with its 4f electrons held in the core, so their levels are left out of the gap.", "check_against_measurements": "This method missed its check: for six elements, differences between mean shifts were 0.32 V off, where 0.25 was allowed and predicting no change gives 0.44. That supports a large change's direction, and not its size. The other quantities are unchecked. Measured with Dy alone, in other stacks: about −0.25 V from a 1 nm cap, of which an unknown share reached the interface (Van Elshocht et al., Journal of Vacuum Science and Technology B 27, 209, 2009). No measured shift was compared for Nd.", "limits": "There is no silicon channel, gate metal or fixed charge, and the layer was put at the interface by hand. The potentials have no explicit long-range electrostatics. PET-MAD's energies favour large dipoles more than r²SCAN's do, so it probably exaggerates differences between layers. The slab's free faces can set its gap. The melt's height is fixed by an assumed volume for each oxide, which the added thickness mostly repeats.", "note": "This is one small glass. Its step scatters from glass to glass by 0.6 to 1.2 V, depending on the layer, so only the mean of many is a prediction. A state's shares are as our DFT code divides it among the atoms, and another division would give other shares.", "caution": "Some of these results are doubtful; see the notes after them.", "zero_of_the_shifts": "The blank only adds HfO₂ to HfO₂, which should shift nothing, yet its vacuum step lies 0.26 ± 0.05 V from that of the stack with no layer, for an unknown cause. So the zero of these shifts is unsure by about that much, and those from the blank were mostly more negative than the measured ones.", "threshold_shift_of_all_cells_V": {"mean": -0.592, "standard_error": 0.069, "cells": 128, "mean_from_the_stack_with_no_layer": -0.327}, "r2SCAN": {"vacuum_step_hafnia_less_silica_eV": -0.534, "slab_gap_eV": 4.067, "highest_filled_state_shares": {"O": 0.95, "Si": 0.0, "Hf": 0.05, "Nd": 0.0, "Dy": 0.0}, "lowest_empty_state_shares": {"O": 0.62, "Si": 0.1, "Hf": 0.12, "Nd": 0.1, "Dy": 0.05}, "threshold_shift_V": -1.059, "largest_force_left_eV_per_angstrom": 0.113, "dopants": {"Dy": {"effective_coordination_number": 5.41, "oxygen_bond_angstrom": 2.268, "share_of_its_oxygens_on_Si": 0.59, "share_of_its_oxygens_on_Hf": 0.45}, "Nd": {"effective_coordination_number": 5.58, "oxygen_bond_angstrom": 2.417, "share_of_its_oxygens_on_Si": 0.57, "share_of_its_oxygens_on_Hf": 0.52}}, "Si_O_Si_bridges": 41, "oxygens_on_one_Si": 14, "O_O_bonds": 0}, "structure_from_the_learned_potentials": {"cell_angstrom": [10.5, 10.5, 29.0], "elements": "O O O Si O Si O Si O O O Si Si O Si O Si O O Si O O O Si Si O O O Si Si O Si O Si O Si O Si O Si O O Si O Si O O O O Si O O O O O O O O O O Si O Si O Si O O O O O Si O O O O O Hf O Hf Hf Hf Hf O O O O Hf O O Hf O O Hf O O Hf O O Hf O O O Hf O O O O Hf O Hf Hf O O O Hf O Hf O Hf O Hf O O Hf O O O O O O O O O O Hf Hf O Hf O Hf O O Hf O O O Nd Nd Dy Dy Nd Dy O O O Dy O O O O O O O Nd", "tags": "00010110010111000001011011011100011010101001101101001010110000110101000111112111221121212222221222112111212122122211121211122221211211212212211211111111111111111111", "positions_angstrom": [[5.747, 2.725, 7.507], [1.735, 3.892, 5.539], [0.318, 4.396, 7.685], [6.41, 2.862, 8.975], [6.294, 5.914, 7.367], [1.45, 1.634, 14.607], [1.651, 4.15, 10.013], [0.259, 4.372, 6.058], [9.318, 0.576, 5.277], [8.124, 7.76, 17.8], [5.131, 6.697, 5.271], [0.819, 7.628, 11.79], [0.566, 5.026, 9.149], [9.406, 5.012, 13.622], [8.843, 1.992, 5.937], [10.344, 5.91, 5.654], [7.461, 5.685, 8.469], [9.013, 8.357, 5.917], [1.593, 8.544, 7.641], [8.157, 0.521, 10.334], [6.5, 4.325, 5.316], [7.121, 1.494, 9.501], [10.466, 3.067, 18.002], [5.953, 2.95, 5.918], [1.598, 7.882, 9.102], [5.484, 8.802, 9.807], [3.918, 0.04, 8.504], [9.774, 5.273, 10.105], [6.473, 8.367, 13.556], [4.199, 8.941, 8.843], [9.634, 3.344, 5.447], [9.035, 6.769, 6.119], [1.346, 0.962, 8.309], [1.989, 4.611, 11.532], [4.874, 1.899, 12.317], [6.416, 5.857, 5.738], [0.55, 8.226, 10.265], [2.049, 9.017, 6.158], [5.227, 3.289, 9.997], [10.226, 0.905, 8.34], [9.778, 7.487, 12.314], [4.352, 7.884, 7.61], [3.193, 3.701, 6.267], [1.461, 6.333, 8.787], [6.859, 8.22, 10.385], [0.735, 9.336, 5.301], [3.001, 8.391, 9.779], [2.966, 1.268, 15.014], [9.304, 1.963, 7.506], [4.968, 3.39, 11.621], [8.743, 6.346, 7.691], [9.842, 10.011, 7.613], [3.548, 4.212, 11.853], [4.4, 3.028, 5.354], [7.914, 9.4, 10.079], [3.531, 5.275, 6.748], [7.23, 6.684, 9.795], [1.224, 1.031, 13.134], [7.236, 1.981, 5.602], [2.794, 10.474, 6.266], [9.833, 9.723, 6.013], [7.792, 6.409, 5.163], [10.321, 3.684, 13.627], [4.938, 8.936, 13.646], [3.943, 6.858, 6.374], [9.675, 0.864, 9.849], [7.516, 4.09, 8.786], [1.684, 6.215, 11.767], [2.828, 7.73, 5.56], [3.059, 2.506, 7.389], [2.815, 0.906, 7.618], [8.084, 0.772, 11.899], [9.252, 2.464, 13.828], [5.713, 7.888, 20.12], [0.632, 0.342, 18.247], [7.595, 9.442, 13.915], [0.483, 5.577, 23.406], [2.33, 7.826, 20.244], [6.684, 0.597, 16.89], [0.291, 1.818, 19.596], [2.234, 8.241, 22.301], [7.482, 5.578, 23.406], [6.922, 5.29, 18.906], [2.623, 9.098, 15.949], [7.483, 6.83, 21.823], [5.496, 9.485, 16.707], [9.232, 8.241, 22.304], [2.992, 2.156, 17.6], [7.48, 4.106, 22.018], [5.729, 2.99, 22.308], [0.481, 9.356, 22.018], [9.23, 4.43, 23.833], [7.483, 0.325, 23.412], [7.48, 1.579, 21.831], [4.329, 7.434, 18.016], [0.482, 0.324, 23.413], [5.737, 9.678, 23.834], [2.232, 4.428, 23.836], [1.213, 7.548, 16.246], [2.134, 2.616, 20.167], [7.485, 9.359, 22.015], [5.415, 1.042, 18.533], [7.607, 6.978, 19.575], [9.434, 5.711, 19.443], [5.727, 1.622, 23.785], [7.139, 9.94, 18.923], [2.23, 6.87, 23.774], [0.525, 6.994, 19.684], [5.732, 6.873, 23.776], [3.981, 5.577, 23.404], [8.511, 4.135, 18.568], [3.978, 4.104, 22.016], [9.23, 9.676, 23.837], [9.234, 1.62, 23.785], [2.302, 0.309, 17.097], [7.732, 2.183, 18.007], [4.021, 2.515, 19.36], [2.229, 1.618, 23.787], [9.289, 9.508, 18.38], [5.729, 4.432, 23.83], [5.051, 9.298, 18.686], [5.866, 2.763, 20.264], [2.817, 6.327, 15.825], [2.23, 2.987, 22.311], [0.482, 6.829, 21.821], [3.982, 6.83, 21.821], [2.234, 9.675, 23.832], [0.263, 5.818, 16.502], [9.234, 6.871, 23.778], [9.24, 0.432, 19.83], [1.898, 5.779, 18.894], [0.482, 1.577, 21.829], [6.913, 1.765, 15.352], [3.269, 10.075, 18.648], [9.23, 2.99, 22.31], [3.741, 6.387, 19.601], [3.979, 1.578, 21.829], [5.735, 8.241, 22.302], [9.285, 8.198, 20.16], [3.984, 0.325, 23.412], [3.986, 9.357, 22.018], [9.044, 2.889, 20.194], [7.324, 1.33, 19.788], [0.482, 4.104, 22.019], [0.904, 3.227, 14.869], [6.806, 7.778, 11.972], [3.323, 10.451, 12.939], [2.005, 4.357, 17.062], [7.036, 2.076, 13.247], [8.521, 5.806, 11.751], [9.862, 9.807, 13.585], [9.244, 2.203, 16.203], [0.902, 3.793, 12.427], [6.464, 7.098, 14.583], [10.228, 8.156, 15.13], [4.448, 7.741, 15.736], [0.436, 8.206, 18.03], [6.376, 4.008, 12.238], [8.472, 4.287, 16.574], [8.605, 0.016, 16.728], [0.522, 0.809, 15.654], [4.041, 4.457, 18.947], [1.545, 8.784, 12.659], [8.605, 6.434, 15.767]]}, "structure_after_r2SCAN": {"cell_angstrom": [10.5, 10.5, 29.0], "elements": "O O O Si O Si O Si O O O Si Si O Si O Si O O Si O O O Si Si O O O Si Si O Si O Si O Si O Si O Si O O Si O Si O O O O Si O O O O O O O O O O Si O Si O Si O O O O O Si O O O O O Hf O Hf Hf Hf Hf O O O O Hf O O Hf O O Hf O O Hf O O Hf O O O Hf O O O O Hf O Hf Hf O O O Hf O Hf O Hf O Hf O O Hf O O O O O O O O O O Hf Hf O Hf O Hf O O Hf O O O Nd Nd Dy Dy Nd Dy O O O Dy O O O O O O O Nd", "tags": "00010110010111000001011011011100011010101001101101001010110000110101000111112111221121212222221222112111212122122211121211122221211211212212211211111111111111111111", "positions_angstrom": [[5.747, 2.725, 7.507], [1.735, 3.892, 5.539], [0.318, 4.396, 7.685], [6.406, 2.866, 8.98], [6.294, 5.914, 7.367], [1.414, 1.638, 14.496], [1.631, 4.165, 10.012], [0.259, 4.372, 6.058], [9.318, 0.576, 5.277], [8.143, 7.712, 17.695], [5.131, 6.697, 5.271], [0.843, 7.681, 11.776], [0.55, 5.041, 9.15], [9.405, 5.095, 13.634], [8.843, 1.992, 5.937], [10.344, 5.91, 5.654], [7.461, 5.685, 8.469], [9.013, 8.357, 5.917], [1.593, 8.544, 7.641], [8.166, 0.521, 10.314], [6.5, 4.325, 5.316], [7.125, 1.497, 9.488], [10.496, 3.059, 17.895], [5.953, 2.95, 5.918], [1.606, 7.885, 9.099], [5.495, 8.816, 9.789], [3.918, 0.04, 8.504], [9.757, 5.309, 10.094], [6.51, 8.404, 13.517], [4.204, 8.942, 8.841], [9.634, 3.344, 5.447], [9.035, 6.769, 6.119], [1.346, 0.962, 8.309], [1.982, 4.65, 11.52], [4.814, 1.853, 12.276], [6.416, 5.857, 5.738], [0.563, 8.266, 10.249], [2.049, 9.017, 6.158], [5.206, 3.271, 9.984], [10.226, 0.905, 8.34], [9.799, 7.557, 12.295], [4.352, 7.884, 7.61], [3.193, 3.701, 6.267], [1.448, 6.342, 8.775], [6.875, 8.237, 10.35], [0.735, 9.336, 5.301], [3.016, 8.371, 9.768], [2.932, 1.265, 14.92], [9.304, 1.963, 7.506], [4.925, 3.36, 11.61], [8.743, 6.346, 7.691], [9.842, 10.011, 7.613], [3.529, 4.22, 11.843], [4.4, 3.028, 5.354], [7.927, 9.41, 10.011], [3.531, 5.275, 6.748], [7.228, 6.699, 9.773], [1.205, 1.064, 13.019], [7.236, 1.981, 5.602], [2.794, 10.474, 6.266], [9.833, 9.723, 6.013], [7.792, 6.409, 5.163], [10.299, 3.75, 13.618], [4.967, 8.953, 13.576], [3.943, 6.858, 6.374], [9.683, 0.88, 9.843], [7.516, 4.09, 8.786], [1.703, 6.264, 11.731], [2.828, 7.73, 5.56], [3.059, 2.506, 7.389], [2.815, 0.906, 7.618], [8.091, 0.752, 11.876], [9.218, 2.54, 13.764], [5.72, 7.844, 20.0], [0.64, 0.339, 18.116], [7.624, 9.487, 13.863], [0.502, 5.517, 23.298], [2.354, 7.792, 20.133], [6.714, 0.559, 16.794], [0.304, 1.792, 19.487], [2.253, 8.182, 22.193], [7.501, 5.518, 23.298], [6.93, 5.255, 18.825], [2.632, 9.074, 15.832], [7.503, 6.77, 21.714], [5.493, 9.469, 16.602], [9.251, 8.181, 22.196], [2.99, 2.151, 17.466], [7.5, 4.046, 21.91], [5.748, 2.93, 22.2], [0.501, 9.296, 21.91], [9.25, 4.37, 23.725], [7.503, 0.266, 23.304], [7.499, 1.519, 21.722], [4.326, 7.434, 17.901], [0.501, 0.265, 23.304], [5.756, 9.618, 23.725], [2.251, 4.368, 23.727], [1.219, 7.497, 16.175], [2.155, 2.578, 20.049], [7.504, 9.299, 21.906], [5.422, 1.008, 18.427], [7.624, 6.935, 19.481], [9.448, 5.681, 19.355], [5.746, 1.562, 23.676], [7.15, 9.921, 18.793], [2.25, 6.81, 23.665], [0.538, 6.966, 19.583], [5.751, 6.813, 23.668], [4.0, 5.518, 23.296], [8.525, 4.117, 18.475], [3.998, 4.044, 21.908], [9.249, 9.617, 23.728], [9.253, 1.56, 23.676], [2.309, 0.291, 16.99], [7.753, 2.154, 17.9], [4.032, 2.5, 19.228], [2.249, 1.558, 23.678], [9.309, 9.481, 18.278], [5.749, 4.372, 23.722], [5.058, 9.285, 18.579], [5.875, 2.728, 20.148], [2.823, 6.271, 15.759], [2.249, 2.927, 22.202], [0.501, 6.769, 21.712], [4.002, 6.77, 21.712], [2.254, 9.616, 23.723], [0.257, 5.795, 16.444], [9.254, 6.811, 23.67], [9.252, 0.406, 19.712], [1.91, 5.768, 18.781], [0.501, 1.518, 21.72], [6.949, 1.755, 15.281], [3.278, 10.078, 18.533], [9.249, 2.93, 22.201], [3.761, 6.374, 19.493], [3.998, 1.519, 21.72], [5.754, 8.182, 22.193], [9.297, 8.172, 20.052], [4.004, 0.265, 23.303], [4.006, 9.298, 21.909], [9.061, 2.852, 20.084], [7.336, 1.303, 19.683], [0.501, 4.045, 21.91], [0.879, 3.221, 14.841], [6.852, 7.805, 11.935], [3.318, 10.469, 12.963], [2.001, 4.341, 17.008], [7.035, 2.07, 13.196], [8.542, 5.897, 11.764], [9.903, 9.796, 13.617], [9.249, 2.197, 16.126], [0.879, 3.879, 12.427], [6.531, 7.125, 14.529], [10.216, 8.115, 15.082], [4.442, 7.71, 15.64], [0.464, 8.2, 17.944], [6.317, 3.968, 12.239], [8.472, 4.284, 16.492], [8.635, -0.007, 16.625], [0.484, 0.762, 15.498], [4.024, 4.434, 18.802], [1.564, 8.827, 12.652], [8.613, 6.429, 15.729]]}, "notes_on_the_results": {"known_limit": "Where our DFT code holds a lanthanide's 4f shell in the core, it uses pslibrary's PAW files with an added f projector. That projector was set by agreement with VASP, so a repeat in VASP isn't wholly independent. "}, "run_times": ["melt and quench of 2 cells with the learned potential PET-MAD, 64 runs (164 atoms): 3,372 to 6,911 s each on 4 vCPUs (AMD EPYC).", "r²SCAN relaxation in our DFT code, 128 runs (164 atoms): 130 to 1,704 s each on 16 vCPUs (AMD EPYC, Intel Xeon).", "HSE06 single point in our DFT code, 4 runs (164 atoms): 450 to 790 s each on 16 vCPUs (AMD EPYC)."]}